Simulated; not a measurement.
{"formula": "TaO(PO4)", "space_group": "P4/n", "property": "band gap under pressure", "method": {"name": "r²SCAN, from cells of slightly less and more volume with the shape and atoms relaxed, at 0 K", "program": "dft", "known_error": "In our tests of r²SCAN on nine mostly stiff crystals without moments, the gap's dE/d ln V was on average 1.0 eV from the measured one and its dE/dP 7 meV per GPa, though a soft crystal's error per GPa can be many times that."}, "notes": ["The slopes leave out spin–orbit coupling, which can change them.", "The remaining notes are on the crystal's structure and ground state.", "In a wide-gap oxide of Ti, V, Nb, Ta, Mo or W, the gap in r²SCAN is typically 0 to 15% below the measured edge of absorption, by our tests."], "caution": "Some of these results are doubtful; see the notes after them.", "structure": {"origin_choice": 2, "cell": {"a": 6.447, "c": 3.998}, "sites": [["Ta", "2c", 0.25, 0.25, 0.2677], ["P", "2a", 0.25, 0.75, 0], ["O", "2c", 0.25, 0.25, 0.7206], ["O", "8g", 0.0557, 0.738, 0.7821]], "relaxed_in": "r²SCAN", "starting_structure": "a calculated one from the Materials Project"}, "values": {"gap_slope_with_pressure_meV_per_GPa": -1.0, "gap_slope_with_log_volume_eV": 0.1, "least_direct_gap_slope_with_log_volume_eV": null, "hydrostatic_bulk_modulus_GPa": 101}, "ground_state": {"method": "r²SCAN", "program": "dft", "energy_above_hull_meV_per_atom": 20, "band_gap_eV": 4.42, "band_gap_with_spin_orbit_eV": 4.33, "magnetic_order": "none"}, "notes_on_the_results": {"notes": ["With 2% less and more volume (steps of 0.02 in ln V), and the shape and atoms relaxed, the pressure changes by +1.64 and −2.41 GPa, which is a bulk modulus of 101 GPa. Each 1% of volume changes a by 0.29% and c by 0.43%.", "The r²SCAN gap changes by −5 meV when squeezed and by −1 meV when stretched, so dE/d ln V is 0.10 eV and dE/dP is −1.0 meV per GPa. The two sides differ, so that slope is rough.", "The least direct gap changes by +18 meV when squeezed and by −37 meV when stretched. Those make no single slope. The squeezed side alone gives a dE/d ln V of −0.89 eV and the stretched side −1.85, and neither counts as a result.", "Its elastic constants didn't settle whether the structure is mechanically stable, and these results are for it with its symmetry kept.", "A slope of under 1 eV in the volume is within the method's error, so even its sign is unsure.", "The remaining notes are on the crystal's structure and ground state.", "The crystal lies 20 meV per atom above another structure of this formula, one from the Materials Project in space group Pnma."]}, "run_times": {"this_property": ["r²SCAN relaxation in a fixed cell, 7 runs (14 atoms, 216 k-points): from 8 s (1 step) to 25 s (13 steps) on 16 vCPUs (AMD EPYC), summing to 93 s.", "r²SCAN single point with band energies, 3 runs (14 atoms, 54 k-points, bands at 29 k-points): 8 to 9 s each on 4 vCPUs (AMD EPYC), summing to 25 s.", "Together these used 26 vCPU-minutes."]}}